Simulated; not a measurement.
{"formula": "MgAg6Sn", "space_group": "P4/mmm", "property": "Mössbauer parameters", "of": {"nucleus": "119Sn"}, "method": {"name": "r²SCAN", "program": "dft", "known_error": "In our tests its isomer shifts missed 27 measured ones by 0.12 mm/s on average, and its splittings were typically a quarter off, and too large for tin(II)."}, "notes": ["The parameters are for atoms at rest. Velocities are for the γ ray of 23.87 keV. The splitting has the sign of eQVzz, for the excited level's tabulated quadrupole moment Q of −132 mb (Stone, IAEA, INDC(NDS)-0833, 2021).", "The isomer shift is against CaSnO₃ or SnO₂, from the density at the nucleus by a straight line that is fitted to the measured shifts of 27 sites. How well it ranks similar crystals hasn't been tested.", "Spin–orbit coupling is left out, which can move the gradients at and beside Sn. In our tests it moved some heavy elements' by next to nothing, and Bi's in Bi₂Se₃ by over half.", "The remaining notes are on the crystal's structure and ground state.", "r²SCAN puts grey tin, the reference for Sn, about 0.1 eV per atom too far below white tin, the metal (against the real difference in Mehl et al., arXiv:2010.07168). So a metal's formation energy can be about 0.1 eV too high for each Sn atom, as our fit to measured intermetallics also finds, with a wide scatter. That changes its energy above the hull only where elemental Sn is a competing phase."], "structure": {"cell": {"a": 5.86, "c": 4.218}, "sites": [["Mg", "1a", 0, 0, 0], ["Ag", "2f", 0, 0.5, 0], ["Ag", "4k", 0.2453, 0.2453, 0.5], ["Sn", "1c", 0.5, 0.5, 0]], "relaxed_in": "r²SCAN", "starting_structure": "a calculated one from the Alexandria database"}, "values": {"sites": {"Sn": {"isomer_shift_mm_per_s": 1.96, "quadrupole_splitting_mm_per_s": 0.1, "Vzz_1e21_V_per_m2": -1.19, "asymmetry": 0, "Vzz_axis": "along c"}}}, "ground_state": {"method": "r²SCAN", "program": "dft", "energy_above_hull_meV_per_atom": 27, "magnetic_order": "none"}, "notes_on_the_results": {"notes": ["At Sn, a coarser mesh of k-points changes the quadrupole splitting by 0.01 mm/s.", "By Löwdin's projections, Sn's valence shell holds 1.66 s and 3.40 p electrons, of which the p orbital along the axis of Vzz holds 1.13 electrons, and the two across it 1.13 each on average. These counts move charge from anions to cations, so they compare only between sites with like neighbours, and to about 0.03 electron. In our tests an imbalance of under 0.2 electron followed the gradient poorly. In a few test crystals an s electron was worth about +3.6 mm/s of shift, and a p electron −0.4."]}, "run_times": {"this_property": ["r²SCAN single point with electric field gradients (8 atoms, 2,600 k-points): 21 s on 16 vCPUs (AMD EPYC).", "r²SCAN single point with electric field gradients (8 atoms, 1,296 k-points): 29 s on 4 vCPUs (AMD EPYC).", "r²SCAN single point (8 atoms, 588 k-points): 21 s on 4 vCPUs (AMD EPYC).", "Together these used 8.9 vCPU-minutes."]}}